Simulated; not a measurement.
{"formula": "MgCr5S8", "space_group": "I-4m2", "property": "dielectric response", "method": {"name": "r²SCAN+U (U = 1 eV on Cr) finite displacements for the vibrations and the Born charges, by forces and Berry phases, and HSE06 perturbation theory for the electronic permittivity, at 0 K, in its magnetic order", "program": "dft", "known_error": "In our tests of this method on magnetic insulators in which HSE06 gave a value, most of them with a U, the electronic permittivity was typically 5% from the measured one (12 crystals, whose mean errors reached 10%), and the static one typically 7% (15, many measured at room temperature, whose mean errors reached 21%)."}, "notes": ["Perturbation theory here doesn't take r²SCAN with spin, so the electronic permittivity is HSE06's, on the same structure.", "The indices and the reflectance, at normal incidence, hold well below the gap and above the vibrations, and the polarisability is by Clausius and Mossotti's relation. A single permittivity is a mean over directions, and the single index and the reflectance follow from the mean electronic permittivity. The principal indices are listed lowest first, and the birefringence is their spread.", "Tensors have x along a and y in the plane of a and b, and a Born tensor is that of the atom at its site's listed position, with a row for each direction of the field. An element's sites are numbered in the structure's order.", "The listed frequencies are harmonic, at Γ and transverse, with each degenerate set given once. Stability away from Γ wasn't calculated.", "The static permittivity is for a cell that keeps its shape, so it leaves out any part from a piezoelectric strain.", "The remaining notes are on the crystal's structure and ground state.", "r²SCAN can choose the wrong magnetic order, or give one to a crystal that really has none."], "caution": "Some of these results are doubtful; see the notes after them.", "values": {"static_permittivity": 10.7, "electronic_permittivity": 7.64, "ionic_permittivity": 3.06, "refractive_index": 2.76, "principal_refractive_indices": [2.747, 2.773, 2.773], "birefringence": 0.026, "reflectance_below_the_gap": 0.22, "electronic_polarisability_Å3_per_formula_unit": 42.9, "static_permittivity_tensor": [[9.74, 0, 0], [0, 9.74, 0], [0, 0, 12.6]], "electronic_permittivity_tensor": [[7.69, 0, 0], [0, 7.69, 0], [0, 0, 7.55]], "born_charges_e": [{"site": "Mg", "mean": 2.31, "tensor": [[2.24, 0, 0], [0, 2.24, 0], [0, 0, 2.45]]}, {"site": "Cr1", "mean": 1.91, "tensor": [[1.61, 0, 0], [0, 1.61, 0], [0, 0, 2.53]]}, {"site": "Cr2", "mean": 2.13, "tensor": [[2.85, 0, -0.61], [0, 1.28, 0], [-1.11, 0, 2.27]]}, {"site": "S1", "mean": -1.45, "tensor": [[-1.38, 0, -0.12], [0, -1.1, 0], [0.1, 0, -1.88]]}, {"site": "S2", "mean": -1.73, "tensor": [[-1.72, 0, 0.06], [0, -1.86, 0], [0.07, 0, -1.63]]}], "infrared_active_frequencies_cm-1": [102, 136, 152, 158, 174, 228, 256, 280, 288, 289, 306, 318, 321, 348, 353, 376, 394], "permittivity_that_each_adds": [0.56, 0.01, 0.03, 0.14, 0.01, 0.01, 0.37, 0.0, 0.05, 0.06, 0.07, 0.41, 0.64, 0.22, 0.0, 0.17, 0.33], "other_optical_frequencies_cm-1": [129, 205, 209, 239, 247, 249, 290, 294, 301, 315, 349, 378], "highest_polar_longitudinal_frequency_cm-1": 412}, "structure": {"cell": {"a": 7.321, "c": 9.638}, "sites": [["Mg", "2a", 0, 0, 0], ["Cr", "2c", 0, 0.5, 0.25], ["Cr", "8i", 0.2509, 0, 0.3752], ["S", "8i", 0.2178, 0, 0.6279], ["S", "8i", 0.2825, 0, 0.1286]], "relaxed_in": "r²SCAN", "starting_structure": "a calculated one from the Alexandria database"}, "ground_state": {"method": "r²SCAN", "program": "dft", "energy_above_hull_meV_per_atom": 19, "magnetic_order": "ferromagnetic"}, "notes_on_the_results": {"notes": ["In r²SCAN the gap is under 0.3 eV, so the crystal was relaxed again in r²SCAN+U, with a U of 1 eV on Cr. These results are for that crystal, and the structure that is given is the one from which it began. The new cell is 1.0% larger, and its gap on the k-mesh is 0.41 eV.", "Of the 3.06 that the ions add to the mean permittivity, 0.64 comes from the vibration at 321 cm⁻¹ (kinetic energy 60% Cr and 34% S), 0.56 from that at 102 cm⁻¹ (82% Cr and 18% S) and 0.41 from that at 318 cm⁻¹ (52% S and 47% Cr). The polar vibrations' mean frequency, weighted by what each adds and taken over inverse squares, is 190 cm⁻¹.", "The lowest optical vibration's kinetic energy is 82% Cr and 18% S, and the highest one's 59% S and 33% Mg.", "Where the gap without exact exchange is narrow or closed, as it is here, HSE06's electronic permittivity can be far off.", "For comparison, the crystal was relaxed again and calculated wholly in PBEsol, with a U of 2.8 eV on Cr. Against the new cell's, its volume there is 2.2% smaller. Its gap on the k-mesh is then 0.27 eV. That gives a mean electronic permittivity of 11.08 and a static one of 13.6, with the lowest vibration at 98 cm⁻¹. That relaxation, and any run in PBEsol with phonons or Berry phases, count in this record's times, but not in its values.", "The remaining notes are on the crystal's structure and ground state.", "The crystal's relaxation began in space group F-43m with 14 atoms in the primitive cell, and didn't keep that symmetry.", "The gap depends on the magnetic order: on the k-points of the final runs in r²SCAN, an order with opposed spins at +7.7 meV per Cr has a gap about 0.4 eV wider than the given order's.", "Calculated moments can open a gap as narrow as this crystal's in one that is really a metal, as r²SCAN's do in TaSe₂, though a real gap may also be wider."]}, "run_times": {"this_property": ["r²SCAN+U single point, 7 runs (spin-polarised): from 29 s (14 atoms, 144 k-points) to 1.8 min (28 atoms, 36 k-points) on 4 vCPUs, summing to 7.6 min.", "r²SCAN+U single point, 2 runs (28 atoms, spin-polarised): 26 s (72 k-points) and 38 s (128 k-points) on 16 vCPUs (AMD EPYC).", "r²SCAN+U search for the lowest filling of the orbitals (28 atoms, 4 k-points, spin-polarised, light settings): 37 s on 4 vCPUs (AMD EPYC).", "r²SCAN+U relaxation (28 atoms, 36 k-points, spin-polarised, 7 steps): 50 s on 16 vCPUs (Intel Xeon).", "r²SCAN+U single point with band energies, 3 runs (14 atoms, 144 k-points, spin-polarised): from 10 s (bands at 10 k-points) to 24 s (bands at 61 k-points) on 16 vCPUs, summing to 50 s.", "r²SCAN+U finite-difference Γ-point phonons with their ground state (14 atoms, 144 k-points, spin-polarised): 4.5 min on 16 vCPUs (AMD EPYC).", "r²SCAN+U single point with Berry-phase polarisation, 17 runs (14 atoms, 6×6×6 k-mesh, spin-polarised): 13 s to 1.9 min each on 16 vCPUs, summing to 11 min.", "HSE06 single point (14 atoms, 3×3×3 k-mesh, spin-polarised): 47 s on 16 vCPUs (AMD EPYC).", "HSE06 DFPT permittivity and Born charges with their ground state (14 atoms, 3×3×3 k-mesh, further k-points of its own for the field's response, spin-polarised): 5.9 min on 32 vCPUs (Intel Xeon).", "PBEsol+U single point, 8 runs (spin-polarised): from 20 s (28 atoms, 3×3×3 k-mesh) to 54 s (28 atoms, 72 k-points) on 4 vCPUs, summing to 5.1 min.", "PBEsol+U single point (28 atoms, 128 k-points, spin-polarised): 29 s on 16 vCPUs (AMD EPYC).", "PBEsol+U search for the lowest filling of the orbitals (28 atoms, 4 k-points, spin-polarised, light settings): 18 s on 4 vCPUs (AMD EPYC).", "PBEsol+U relaxation (28 atoms, 36 k-points, spin-polarised, 6 steps): 31 s on 16 vCPUs (AMD EPYC).", "PBEsol+U single point with band energies (14 atoms, 144 k-points, bands at 61 k-points, spin-polarised): 20 s on 16 vCPUs (AMD EPYC).", "PBEsol+U single point with band energies (14 atoms, 144 k-points, bands at 13 k-points, spin-polarised): 28 s on 4 vCPUs (AMD EPYC).", "PBEsol+U DFPT Γ-point phonons, permittivity and Born charges with their ground state (14 atoms, 144 k-points, further k-points of its own for the field's response, spin-polarised): 1.9 min on 16 vCPUs (AMD EPYC).", "Together these used 10 vCPU-hours."]}}